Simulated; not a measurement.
{"material": "amorphous SiO₂/largely crystalline HfO₂ with an oxide layer of 75% Pm and 25% Pb", "family": "dipole layers between amorphous silica and largely crystalline hafnia", "design": {"dopant": "Pm", "codopant": "Pb", "share": 25}, "added_cations_1e14_per_cm2": {"Pb": 1.81, "Pm": 5.44}, "method": "Learned potentials made this structure. NEP89 quenched the two films, and PET-MAD relaxed them, and then, with every mass set to 25 u, melted the middle of the stack at 5000 K, held it at 3200 K for 4.5 ps, cooled it to 1400 K in 9 ps and then to 100 K, and relaxed it. r²SCAN in our DFT code at 500 eV (PAW, Γ point, dipole correction) then relaxed it for up to 12 steps, towards 0.12 eV/Å. Atoms tagged 0 stayed where the potentials put them, and those tagged 2 moved as one body. The undoped stacks' and crystalline oxides' values were calculated beforehand in our DFT code, with the same PAW files. A threshold shift is the vacuum step of a blank, which is the same stack with a layer of HfO₂, less this stack's. The learned potential is poor for open 4f shells, so it melted La in place of Pm, and only the DFT relaxation tells the two apart. There Pm is trivalent, with its 4f electrons held in the core, so their levels are left out of the gap.", "check_against_measurements": "This method missed its check: for six elements, differences between mean shifts were 0.32 V off, where 0.25 was allowed and predicting no change gives 0.44. That supports a large change's direction, and not its size. The other quantities are unchecked. No measured shift was compared for Pb. No measured shift was compared for Pm.", "limits": "There is no silicon channel, gate metal or fixed charge, and the layer was put at the interface by hand. The potentials have no explicit long-range electrostatics. PET-MAD's energies favour large dipoles more than r²SCAN's do, so it probably exaggerates differences between layers. The slab's free faces can set its gap. The melt's height is fixed by an assumed volume for each oxide, which the added thickness mostly repeats.", "note": "This is one small glass. Its step scatters from glass to glass by 0.6 to 1.2 V, depending on the layer, so only the mean of many is a prediction. A state's shares are as our DFT code divides it among the atoms, and another division would give other shares.", "caution": "Some of these results are doubtful; see the notes after them.", "zero_of_the_shifts": "The blank only adds HfO₂ to HfO₂, which should shift nothing, yet its vacuum step lies 0.26 ± 0.05 V from that of the stack with no layer, for an unknown cause. So the zero of these shifts is unsure by about that much, and those from the blank were mostly more negative than the measured ones.", "threshold_shift_of_all_cells_V": {"mean": -0.621, "standard_error": 0.069, "cells": 128, "mean_from_the_stack_with_no_layer": -0.356}, "r2SCAN": {"vacuum_step_hafnia_less_silica_eV": -0.746, "slab_gap_eV": 3.079, "highest_filled_state_shares": {"Si": 0.01, "O": 0.91, "Hf": 0.02, "Pb": 0.04, "Pm": 0.01}, "lowest_empty_state_shares": {"Si": 0.02, "O": 0.36, "Hf": 0.0, "Pb": 0.6, "Pm": 0.02}, "threshold_shift_V": -0.871, "largest_force_left_eV_per_angstrom": 0.108, "dopants": {"Pb": {"effective_coordination_number": 2.58, "oxygen_bond_angstrom": 2.318, "share_of_its_oxygens_on_Si": 0.6, "share_of_its_oxygens_on_Hf": 0.4}, "Pm": {"effective_coordination_number": 5.31, "oxygen_bond_angstrom": 2.342, "share_of_its_oxygens_on_Si": 0.44, "share_of_its_oxygens_on_Hf": 0.56}}, "Si_O_Si_bridges": 41, "oxygens_on_one_Si": 14, "O_O_bonds": 0}, "structure_from_the_learned_potentials": {"cell_angstrom": [10.5, 10.5, 30.0], "elements": "Si O Si O O O O O O Si O O O O Si Si O Si O Si O O O O Si O Si Si O O Si O O Si Si Si O O O Si O Si O O O Si Si Si Si O O O O O O O O O O O Si Si O O Si O O Si O O O O Hf O O O O O O O O O O O Hf Hf Hf O Hf O O O O O Hf Hf O O Hf O Hf O O O Hf O O O O Hf Hf O O Hf O O O O Hf Hf O O Hf Hf O O Hf O O Hf O O O Hf Hf O O O Hf O Hf O Hf O O Pb Pm Pm O O Pm Pb O O Pm O O Pm O O O Pm O", "tags": "1110101011001010111000011000011000001001101011011110011011100010000111001111212221121112122211122121222212112221222121112112111221111221122122221111111111111111111", "positions_angstrom": [[4.632, 9.753, 11.818], [10.217, 1.009, 10.394], [2.479, 8.105, 13.529], [9.895, 1.526, 6.422], [9.913, 0.992, 15.439], [2.95, 8.216, 5.699], [3.723, 9.013, 12.915], [3.954, 6.67, 9.124], [0.274, 3.516, 14.53], [10.235, 0.336, 11.89], [7.539, 0.433, 5.653], [5.524, 9.154, 5.624], [1.764, 7.412, 12.16], [8.316, 4.594, 8.065], [7.498, 9.51, 11.691], [4.426, 3.384, 8.947], [3.387, 2.838, 12.853], [7.206, 4.531, 9.277], [1.939, 2.328, 10.685], [0.412, 2.685, 6.964], [1.203, 8.597, 7.611], [1.874, 0.763, 8.589], [1.94, 2.366, 6.548], [7.351, 6.053, 9.916], [7.24, 6.332, 11.547], [10.326, 4.081, 6.4], [7.068, 9.426, 6.095], [8.041, 10.284, 8.694], [0.317, 2.795, 8.593], [4.955, 8.797, 10.519], [3.388, 2.146, 11.44], [9.375, 7.399, 7.645], [2.1, 6.208, 7.194], [9.219, 7.242, 6.027], [4.06, 9.236, 6.354], [2.875, 1.327, 7.399], [0.912, 9.739, 11.787], [3.12, 4.274, 8.619], [8.546, 5.795, 5.702], [9.962, 2.131, 14.303], [6.14, 10.113, 12.372], [1.636, 7.568, 6.421], [7.498, 7.916, 11.817], [5.764, 4.244, 8.594], [7.579, 3.474, 10.415], [5.227, 3.733, 15.99], [8.265, 1.59, 6.53], [3.959, 8.28, 9.348], [1.294, 8.4, 10.938], [3.88, 0.606, 11.367], [7.568, 10.071, 10.185], [0.289, 7.352, 5.494], [3.415, 0.221, 6.355], [8.37, 5.43, 12.278], [2.518, 8.73, 9.952], [9.588, 9.929, 8.358], [0.065, 1.512, 12.906], [5.311, 4.239, 14.411], [8.842, 10.127, 12.383], [7.849, 1.303, 8.109], [10.303, 8.498, 8.408], [2.657, 5.803, 8.668], [1.511, 5.903, 9.791], [7.112, 9.356, 7.727], [8.732, 4.411, 6.521], [4.313, 8.902, 7.905], [8.168, 8.371, 5.493], [0.962, 1.661, 9.588], [1.531, 8.824, 14.571], [10.484, 8.085, 9.994], [4.19, 2.051, 8.045], [7.878, 3.098, 6.028], [4.38, 10.009, 18.977], [7.782, 0.612, 20.842], [0.91, 5.945, 20.85], [9.748, 5.932, 18.876], [0.78, 4.262, 24.506], [2.78, 3.77, 19.465], [4.282, 4.262, 24.506], [0.781, 9.511, 24.506], [9.533, 1.853, 22.497], [4.246, 1.017, 20.643], [2.375, 0.926, 18.643], [7.781, 9.51, 24.506], [7.79, 9.82, 18.953], [4.282, 5.022, 18.864], [6.034, 7.413, 20.392], [4.283, 9.511, 24.506], [2.612, 7.507, 20.478], [6.032, 9.828, 22.686], [6.03, 1.855, 22.497], [9.533, 9.828, 22.686], [7.806, 8.465, 20.547], [4.348, 8.638, 20.676], [1.007, 4.929, 19.048], [2.531, 8.36, 24.077], [4.278, 7.071, 24.444], [2.613, 6.348, 18.799], [9.532, 3.111, 24.079], [9.269, 3.646, 17.177], [4.282, 5.696, 22.976], [7.784, 4.262, 24.507], [7.784, 7.069, 24.447], [4.283, 1.821, 24.453], [9.504, 7.291, 20.36], [2.531, 4.58, 22.688], [2.617, 8.906, 18.974], [5.811, 5.731, 12.048], [9.532, 4.575, 22.684], [6.032, 3.111, 24.08], [9.532, 8.36, 24.078], [6.206, 0.874, 18.718], [0.782, 7.069, 24.45], [4.283, 0.449, 22.981], [2.526, 7.106, 22.493], [4.263, 6.017, 20.837], [0.782, 1.82, 24.452], [7.888, 9.944, 16.899], [10.214, 4.835, 15.955], [0.713, 9.832, 18.999], [2.534, 1.858, 22.498], [7.958, 3.057, 20.059], [9.499, 1.883, 20.39], [2.532, 3.113, 24.081], [0.798, 0.691, 20.823], [0.738, 8.471, 20.553], [2.353, 2.017, 20.283], [6.033, 4.578, 22.688], [6.033, 7.104, 22.494], [6.191, 2.009, 20.349], [7.759, 5.986, 20.83], [0.465, 3.159, 19.952], [9.512, 0.724, 18.772], [7.783, 0.446, 22.979], [0.781, 5.698, 22.977], [9.494, 8.636, 18.722], [6.001, 8.841, 18.83], [7.782, 1.819, 24.448], [0.783, 0.448, 22.98], [5.846, 6.289, 18.719], [7.784, 5.695, 22.977], [9.535, 7.104, 22.495], [6.032, 8.361, 24.076], [2.533, 9.832, 22.689], [4.208, 4.671, 16.86], [2.949, 1.037, 16.169], [3.779, 5.119, 12.997], [7.82, 1.741, 16.556], [3.158, 6.866, 14.334], [5.511, 3.608, 19.468], [2.661, 7.796, 16.71], [10.135, 4.87, 10.39], [4.479, 3.022, 10.537], [4.016, 9.746, 16.974], [7.689, 4.836, 18.579], [0.953, 9.271, 17.09], [4.92, 2.134, 16.035], [9.66, 8.926, 15.772], [8.363, 2.531, 14.15], [1.27, 5.173, 17.034], [6.718, 3.869, 16.61], [6.976, 3.532, 12.695], [9.501, 6.619, 15.625]]}, "structure_after_r2SCAN": {"cell_angstrom": [10.5, 10.5, 30.0], "elements": "Si O Si O O O O O O Si O O O O Si Si O Si O Si O O O O Si O Si Si O O Si O O Si Si Si O O O Si O Si O O O Si Si Si Si O O O O O O O O O O O Si Si O O Si O O Si O O O O Hf O O O O O O O O O O O Hf Hf Hf O Hf O O O O O Hf Hf O O Hf O Hf O O O Hf O O O O Hf Hf O O Hf O O O O Hf Hf O O Hf Hf O O Hf O O Hf O O O Hf Hf O O O Hf O Hf O Hf O O Pb Pm Pm O O Pm Pb O O Pm O O Pm O O O Pm O", "tags": "1110101011001010111000011000011000001001101011011110011011100010000111001111212221121112122211122121222212112221222121112112111221111221122122221111111111111111111", "positions_angstrom": [[4.655, 9.812, 11.813], [10.261, 0.993, 10.387], [2.587, 8.039, 13.494], [9.895, 1.526, 6.422], [10.372, 1.133, 15.427], [2.95, 8.216, 5.699], [3.801, 8.958, 12.866], [3.954, 6.67, 9.124], [0.533, 3.653, 14.368], [10.307, 0.341, 11.889], [7.539, 0.433, 5.653], [5.524, 9.154, 5.624], [1.798, 7.371, 12.168], [8.316, 4.594, 8.065], [7.534, 9.591, 11.697], [4.426, 3.384, 8.947], [3.352, 3.066, 12.822], [7.215, 4.57, 9.274], [1.964, 2.371, 10.663], [0.412, 2.685, 6.964], [1.203, 8.597, 7.611], [1.874, 0.763, 8.589], [1.94, 2.366, 6.548], [7.276, 6.11, 9.872], [7.369, 6.415, 11.482], [10.326, 4.081, 6.4], [7.068, 9.426, 6.095], [8.041, 10.284, 8.694], [0.317, 2.795, 8.593], [4.957, 8.903, 10.472], [3.399, 2.251, 11.474], [9.375, 7.399, 7.645], [2.1, 6.208, 7.194], [9.219, 7.242, 6.027], [4.06, 9.236, 6.354], [2.875, 1.327, 7.399], [0.918, 9.684, 11.814], [3.12, 4.274, 8.619], [8.546, 5.795, 5.702], [10.291, 2.213, 14.246], [6.162, 10.148, 12.374], [1.636, 7.568, 6.421], [7.566, 7.994, 11.769], [5.764, 4.244, 8.594], [7.64, 3.562, 10.447], [5.824, 3.722, 16.014], [8.265, 1.59, 6.53], [3.957, 8.289, 9.351], [1.301, 8.355, 10.947], [3.86, 0.692, 11.534], [7.571, 10.139, 10.188], [0.289, 7.352, 5.494], [3.415, 0.221, 6.355], [8.64, 5.6, 12.119], [2.517, 8.718, 9.96], [9.588, 9.929, 8.358], [0.269, 1.536, 12.835], [5.844, 4.053, 14.382], [8.866, 10.242, 12.377], [7.849, 1.303, 8.109], [10.303, 8.498, 8.408], [2.657, 5.803, 8.668], [1.483, 5.937, 9.761], [7.112, 9.356, 7.727], [8.732, 4.411, 6.521], [4.313, 8.902, 7.905], [8.168, 8.371, 5.493], [0.985, 1.673, 9.585], [1.716, 8.788, 14.575], [10.489, 8.097, 9.992], [4.19, 2.051, 8.045], [7.878, 3.098, 6.028], [5.01, 10.158, 18.856], [8.444, 0.789, 20.707], [1.583, 6.113, 20.689], [10.372, 6.016, 18.742], [1.447, 4.442, 24.356], [3.46, 3.973, 19.41], [4.948, 4.443, 24.356], [1.448, 9.692, 24.357], [10.2, 2.033, 22.347], [4.917, 1.177, 20.504], [3.082, 1.114, 18.509], [8.448, 9.69, 24.356], [8.424, 9.987, 18.855], [4.936, 5.203, 18.71], [6.685, 7.568, 20.235], [4.95, 9.691, 24.356], [3.241, 7.65, 20.319], [6.699, 10.008, 22.537], [6.697, 2.035, 22.347], [10.2, 10.008, 22.536], [8.471, 8.613, 20.406], [4.982, 8.8, 20.527], [1.662, 5.049, 18.899], [3.198, 8.541, 23.927], [4.945, 7.251, 24.294], [3.242, 6.531, 18.568], [10.199, 3.291, 23.929], [9.794, 3.718, 17.134], [4.949, 5.876, 22.826], [8.451, 4.442, 24.357], [8.451, 7.249, 24.297], [4.95, 2.001, 24.303], [10.146, 7.416, 20.196], [3.198, 4.76, 22.538], [3.234, 9.082, 18.862], [6.056, 5.74, 12.178], [10.2, 4.755, 22.534], [6.699, 3.291, 23.93], [10.2, 8.54, 23.928], [6.896, 1.057, 18.591], [1.449, 7.249, 24.3], [4.95, 0.629, 22.831], [3.193, 7.287, 22.343], [4.91, 6.193, 20.661], [1.45, 2.0, 24.302], [8.439, 10.086, 16.834], [10.715, 4.925, 15.917], [1.34, 10.016, 18.923], [3.2, 2.038, 22.348], [8.616, 3.243, 19.961], [10.152, 2.062, 20.25], [3.199, 3.293, 23.931], [1.469, 0.864, 20.674], [1.356, 8.626, 20.424], [3.029, 2.2, 20.156], [6.7, 4.758, 22.538], [6.7, 7.284, 22.345], [6.846, 2.192, 20.214], [8.406, 6.136, 20.67], [1.15, 3.292, 19.8], [10.148, 0.878, 18.654], [8.45, 0.626, 22.829], [1.448, 5.878, 22.827], [10.147, 8.776, 18.534], [6.638, 9.011, 18.716], [8.449, 1.999, 24.299], [1.45, 0.628, 22.83], [6.528, 6.433, 18.556], [8.451, 5.875, 22.827], [10.202, 7.284, 22.345], [6.699, 8.541, 23.926], [3.2, 10.012, 22.539], [4.769, 4.733, 16.72], [3.497, 1.165, 16.131], [4.213, 5.075, 13.33], [8.378, 1.857, 16.523], [3.335, 6.86, 14.337], [6.177, 3.798, 19.336], [3.176, 8.064, 16.61], [10.415, 4.68, 10.658], [4.506, 3.005, 10.517], [4.599, 9.83, 16.835], [8.305, 4.948, 18.513], [1.598, 9.568, 16.997], [5.533, 2.138, 16.163], [10.207, 9.006, 15.937], [8.67, 2.544, 14.158], [1.864, 5.103, 16.898], [7.297, 3.978, 16.602], [7.437, 3.717, 12.731], [10.031, 6.735, 15.729]]}, "notes_on_the_results": {"known_limit": "Where our DFT code holds a lanthanide's 4f shell in the core, it uses pslibrary's PAW files with an added f projector. That projector was set by agreement with VASP, so a repeat in VASP isn't wholly independent. "}, "run_times": ["melt and quench of 2 cells with the learned potential PET-MAD, 64 runs (163 atoms): 2,333 to 4,987 s each on 4 vCPUs (AMD EPYC, Intel Xeon).", "r²SCAN relaxation in our DFT code, 128 runs (163 atoms): 156 to 1,598 s each on 16 vCPUs (AMD EPYC, Intel Xeon).", "HSE06 single point in our DFT code, 4 runs (163 atoms): 1,265 to 1,348 s each on 16 vCPUs (AMD EPYC, Intel Xeon)."]}